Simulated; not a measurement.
{"formula": "C7H7ClO4", "space_group": "P-1", "property": "relaxed structure and formation energy", "method": {"name": "r²SCAN+rVV10", "program": "dft", "known_error": "On molecular and organic crystals with hydrogen in our tests, none with a Hubbard U, it put 14 formation energies 0.1 eV per atom below their measured enthalpies, and made volumes 5% too small, on average. Its competing phases and elements may have used any of our builds. Put on one zero, their energies agreed within 0.13 meV per atom in nine of ten, but about one magnetic run in fifty ended in another state."}, "notes": ["The hull is built from a list of measured and predicted phases of these elements, in the same method. Most of those were relaxed by a learned potential and then loosely by DFT, which in a few left the potential's cell as it was.", "The formation energy leaves out zero-point energy, which matters with so much hydrogen.", "The cohesive energy is relative to free atoms, and not to free molecules.", "An organic compound can lie far above the hull and still keep, since its bonds change only over high barriers.", "The groups are judged by their atoms' distances, and leave out bonds to metals.", "A label such as C1 counts that element's sites, in the structure's order.", "The formation energy is relative to graphite, H₂ molecules, O₂ molecules and Cl₂ molecules.", "Our list of phases has no other structure of this formula, so none was compared.", "In a crystal of molecules, the gap in r²SCAN+rVV10 was typically 35 to 45% narrower than by G₀W₀ in our tests."], "structure": {"cell": {"a": 3.636, "b": 8.094, "c": 12.928, "alpha": 81.23, "beta": 87.25, "gamma": 82.6}, "sites": [["C", "2i", -0.0058, 0.2509, 0.256], ["C", "2i", 0.0437, 0.9195, 0.7076], ["C", "2i", 0.0907, 0.6817, 0.8476], ["C", "2i", 0.1328, 0.3539, 0.326], ["C", "2i", 0.159, 0.0202, 0.775], ["C", "2i", 0.2067, 0.7834, 0.9128], ["C", "2i", 0.2385, 0.9525, 0.8774], ["H", "2i", 0.0622, 0.5511, 0.8756], ["H", "2i", 0.1198, 0.1003, 0.4259], ["H", "2i", 0.1874, 0.1511, 0.7462], ["H", "2i", 0.2782, 0.5708, 0.3386], ["H", "2i", 0.2888, 0.7953, 0.4039], ["H", "2i", 0.327, 0.0317, 0.9293], ["H", "2i", 0.4304, 0.3383, 0.5337], ["O", "2i", 0.0333, 0.0102, 0.3917], ["O", "2i", 0.174, 0.5083, 0.2856], ["O", "2i", 0.2097, 0.2946, 0.4183], ["O", "2i", 0.444, 0.6889, 0.3999], ["Cl", "2i", 0.3165, 0.7004, 0.0412]], "relaxed_in": "r²SCAN+rVV10", "before_relaxation": {"source": "a measured one from the Crystallography Open Database", "space_group": "P-1", "cell": {"a": 3.729, "b": 8.243, "c": 13.056, "alpha": 80.77, "beta": 87.72, "gamma": 83.76}, "sites": [["C", "2i", 0.0046, 0.247, 0.2554], ["C", "2i", 0.0317, 0.921, 0.7088], ["C", "2i", 0.0837, 0.6856, 0.8472], ["C", "2i", 0.1442, 0.3487, 0.3252], ["C", "2i", 0.1513, 0.0193, 0.7751], ["C", "2i", 0.2023, 0.7851, 0.9116], ["C", "2i", 0.235, 0.9517, 0.8765], ["H", "2i", 0.066, 0.573, 0.8712], ["H", "2i", 0.122, 0.08, 0.4209], ["H", "2i", 0.182, 0.136, 0.7489], ["H", "2i", 0.271, 0.557, 0.3274], ["H", "2i", 0.307, 0.773, 0.4017], ["H", "2i", 0.319, 0.021, 0.921], ["H", "2i", 0.467, 0.337, 0.5447], ["O", "2i", 0.0481, 0.0062, 0.39], ["O", "2i", 0.1777, 0.5022, 0.284], ["O", "2i", 0.2262, 0.2913, 0.4154], ["O", "2i", 0.4297, 0.6842, 0.4011], ["Cl", "2i", 0.3138, 0.7019, 0.0388]]}}, "values": {"formation_energy_eV_per_atom": -0.537, "energy_above_hull_meV_per_atom": 173, "cohesive_energy_eV_per_atom": 4.91, "band_gap_eV": 2.84, "gap_is_direct": false, "least_direct_gap_eV": 3.01, "density_g_per_cm3": 1.7, "volume_Å3_per_atom": 9.81, "magnetic_order": "none", "covalent_groups_of_non_metals_per_formula_unit": {"C7H5ClO3": 1, "H2O": 1}, "dimensions_of_bonding": 0, "is_polar": false, "nearest_neighbours_Å": {"H–O": 0.97, "C–H": 1.08, "C–O": 1.25, "C–C": 1.38, "C–Cl": 1.74}, "neighbours": {"C1": "3 C (1 at 1.40, 1 at 1.41 and 1 at 1.47 Å)", "C2": "1 O at 1.35 Å and 2 C at 1.39 and 1.41 Å", "C3, C5 and C7": "1 H at 1.08 Å and 2 C at 1.38 to 1.40 Å (C–C–C 120°)", "C4": "2 O at 1.25 and 1.30 Å (123° apart) and 1 C at 1.47 Å", "C6": "2 C at 1.38 and 1.39 Å (121° apart) and 1 Cl at 1.74 Å", "H1, H3 and H6": "1 C at 1.08 Å", "H2 and H4": "1 O at 1.00 to 1.02 Å, facing 1 O at 1.53 to 1.63 Å (O–H···O 149 to 169°)", "H5 and H7": "1 O at 0.97 Å, facing 1 O at 1.83 to 1.85 Å (O–H···O 156 to 171°)", "O1 and O2": "1 H at 1.00 to 1.02 Å and 1 C at 1.30 to 1.35 Å", "O3": "1 C at 1.25 Å", "O4": "2 H at 0.97 Å (105° apart)", "Cl": "1 C at 1.74 Å"}, "lowest_mixture_of_other_formulas": [{"formula": "(H3O)Cl·2H2O", "space_group": "Cc", "share_of_atoms": 0.579, "formation_energy_eV_per_atom": -1.036, "structure_is_from": "the Materials Project"}, {"formula": "C", "share_of_atoms": 0.342}, {"formula": "CO2", "space_group": "Pa-3", "share_of_atoms": 0.079, "formation_energy_eV_per_atom": -1.384, "structure_is_from": "the Materials Project"}], "energy_above_that_mixture_meV_per_atom": 173}, "measured": ["Measured at 120 K: a = 3.729 Å, b = 8.243 Å, c = 13.056 Å, α = 80.77°, β = 87.72° and γ = 83.76° (Montis and Hursthouse, CrystEngComm, 2012; COD 7208271). The relaxed volume is 5.3% smaller. In the measured cell, the relaxed fractional coordinates put every atom but H within 0.08 Å of its measured place, and every H within 0.21 Å. A measured place of H is often rough, above all where it was found with X-rays, which hardly see H and put it too near the atom that it is bonded to.", "Measured: volume 10.36 Å³/atom (120 K, diffraction)."], "notes_on_the_results": {"notes": ["DFT reaches this structure both by itself and after a learned potential has taken the relaxation's first steps. No distortion of lower symmetry was looked for, except any that an order of spins or orbitals brings, so the crystal may be unstable against one.", "Its volume ends 5% smaller than in the measured structure from which it began. The calculation leaves out thermal and zero-point expansion.", "The strongest bonds, judged by their lengths, form separate C₇H₅O₃Cl and H₂O groups, and the shortest contact between those is H–O at 1.53 Å. Between atoms other than H it is O–O at 2.54 Å.", "No moments survive from a start with parallel spins.", "The band gap is indirect, from the zone-boundary point k = (0, 0.5, 0.5) to the zone-boundary point k = (0.5, 0.5, 0.5). The least direct gap lies at the zone-boundary point k = (0, 0.5, 0.5). Here k is in the reciprocal axes of the conventional cell."]}, "run_times": {"relaxation_and_ground_state": ["The learned potential PET-MAD, first guess at the structure, which DFT may not use (38 atoms): 30 s on 4 vCPUs (AMD EPYC).", "r²SCAN+rVV10 single point, 2 runs (38 atoms, 30 k-points, spin-polarised): 10 to 13 s each on 16 vCPUs (AMD EPYC).", "r²SCAN+rVV10 relaxation, 5 runs (38 atoms): from 10 s (30 k-points, 2 steps) to 23 s (120 k-points, 2 steps) on 16 vCPUs (AMD EPYC), summing to 86 s.", "r²SCAN+rVV10 single point with band energies, 2 runs (38 atoms, 30 k-points): 13 s (bands at 107 k-points) and 19 s (bands at 61 k-points) on 16 vCPUs (AMD EPYC).", "Together these used 40 vCPU-minutes."]}}